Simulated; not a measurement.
{"formula": "Hf2ZnSi", "space_group": "P2_1/m", "property": "optical response and colour of a metal", "method": {"name": "r²SCAN", "program": "dft", "known_error": "In our tests on 21 metals, its reflectance near 633 nm missed the measured one by 4 percentage points in the median, but by 19 to 28 in copper, TiN and AuAl₂, and in an earlier test by 38 in VN."}, "notes": ["The spectrum is that of independent particles, without local fields or spin–orbit coupling. The free electrons' damping isn't calculated, but taken as 0.1 eV. The transitions between bands are smeared by 0.1 eV, and their lifetimes, which would smooth peaks and dips, are left out.", "A reflectance is a flat surface's at normal incidence, and the colour is that of its mirror reflection in daylight. They and ε are means over polarisations. The film is free-standing and has that mean ε, and the sunlight is AM1.5G. The sphere is far smaller than the wavelength, and a value for a range is a mean over photon energy.", "The lowest plasmon is taken as the first energy at which ε₁ rises through zero with an ε₂ under 2, or under 5 if that zero is sharp. The strongest peak of energy loss can lie far higher. Over 8 eV ε₁ often grazes zero, so the plasmon can be many eV wide, and another zero could have counted. Its energy hasn't been tested against measurement."], "structure": {"cell": {"a": 5.327, "b": 3.711, "c": 7.589, "beta": 109.9}, "sites": [["Hf", "2e", 0.2108, 0.25, 0.4245], ["Hf", "2e", 0.7241, 0.25, 0.9294], ["Zn", "2e", 0.6295, 0.25, 0.2887], ["Si", "2e", 0.1371, 0.25, 0.7902]], "relaxed_in": "r²SCAN", "starting_structure": "a calculated one from the Alexandria database"}, "values": {"unscreened_plasma_energy_of_free_electrons_eV": 4.14, "least_unscreened_plasma_energy_over_polarisations_eV": 2.7, "polarisation_of_plasmon_and_onset": "in the direction in which the crystal conducts best", "lowest_plasmon_eV": 17.55, "interband_onset_eV": null, "reflectance_percent": {"450 nm": 40, "550 nm": 45, "633 nm": 46, "650 nm": 45}, "permittivity_at_633_nm": {"ε1": 5.0, "ε2": 16}, "interband_ε2": {"0.5 eV": 35, "0.75 eV": 26, "1 eV": 22, "1.25 eV": 20, "1.5 eV": 15, "2 eV": 16, "3 eV": 12, "5 eV": 9.1}, "colour_CIELAB": {"L*": 73, "a*": 0, "b*": 5, "C*": 5}, "sunlight_absorbed_by_an_opaque_piece_percent": 49, "daylight_through_a_10_nm_film_percent": 32, "width_of_hyperbolic_range_eV": 0.0, "absorption_of_a_small_sphere_in_water_um2_per_um3": {"400 to 700 nm": 15, "700 to 1350 nm": 7.5}, "mean_interband_ε2_from_800_to_2500_nm": 23}, "ground_state": {"method": "r²SCAN", "program": "dft", "energy_above_hull_meV_per_atom": 39, "magnetic_order": "none"}, "notes_on_the_results": {"notes": ["The free electrons' plasma energy is 4.14 eV (5.6 along b, 3.5 at 8° from a and 2.7 nearly perpendicular to the ab plane). The plasmon is given for light polarised in the direction in which the crystal conducts best. That polarisation's ε₁ first rises through zero at 1.77 eV, but with an ε₂ of 13 that is too damped to count as a plasmon. The lowest zero that is sharp, or has little loss, is the plasmon at 17.55 eV.", "For light polarised in the direction in which the crystal conducts best, the ε₂ of the transitions between bands is already over 1 at 0.3 eV, the lowest energy that is looked at, so no onset is given. A clear window, in which it stays under 1 just above the plasmon, is looked for only where the plasmon lies under 5 eV.", "At 633 nm, depending on the polarisation, the reflectance runs from 42 to 50%, a contrast of 8 points.", "The absorption of a small sphere of it in water has no strong, clear peak between 0.5 and 5 eV, but rises to 43 μm² per μm³ by 5 eV. The sphere's plasmon needs ε₁ near −3.5 and a small ε₂.", "From 0.55 eV to 1.76 eV, ε₁ is negative for one polarisation and positive for another, and that is the widest of several such stretches. But to count as hyperbolic it has to be larger in size than ε₂ in both, and no such range is 0.05 eV wide. Within that stretch it comes nearest at 0.84 eV, where ε is −24 + 16i along b and 11 + 31i at 38° from c."]}, "run_times": {"this_property": ["r²SCAN single point with independent-particle optics (8 atoms, 420 k-points, 210-point k-mesh for the optics, 132 bands, k·p interpolation between the k-points): 2.6 min on 4 vCPUs (AMD EPYC)."]}}